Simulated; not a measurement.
{"series": "Crystals of M2(C2H6NO)2(Et)4 (C2H6NO is NCC[O-]; Et is C[CH2-])", "what_changes": "the metal M, or the crystal's form", "about": "These values are gathered from the members' own records, and the series may have further members that aren't given here. A pair of members is compared in the methods that have both. The methods disagree on it if two put it in opposite orders, each by more than any stated margin, and it's otherwise too close to tell if one is within that margin. Signs are counted likewise. A percentage is null where the mean size is within the margin. Agreement between methods doesn't show that they're right.", "quantities": [{"quantity": "the static energy of sublimation, in kJ/mol", "methods_and_checks": ["Plane-wave PAW DFT in VASP 6.6.1, at 520 eV, without spin–orbit coupling. rev-vdW-DF2 relaxed the crystal, with its cell and in its starting symmetry unless a mode at Γ proved clearly unstable, and the free molecule. r²SCAN-D4, r²SCAN+rVV10 and, in all but the dearest crystals, PBE0-D4 are single points on those structures. The compound is taken to stay this crystal and to evaporate whole: melting, other crystal forms, the loss of a ligand and decomposition weren't calculated, so a value doesn't show that it can be sublimed. In a check against measurements, rev-vdW-DF2 met our marks for enthalpies and temperatures, but missed our mark for changes between like compounds. They're mostly halides, carbonyls, cyclopentadienyls and β-diketonates, with no amide or alkoxide. Some vibrations, single points and gases' shapes were redone after its first scores. On 69 measured crystals the enthalpy's mean error was 13% in rev-vdW-DF2, 13% in r²SCAN-D4, 19% in r²SCAN+rVV10 and 11% in PBE0-D4, with biases of +8%, +3%, +17% and +3%. Part of that is the measurements', as two of one compound differ by 13% on average, in the 39 that have several. In rev-vdW-DF2 the change between 92 like pairs was off by 14 kJ/mol (81% of its mean size), with the right sign in 40 of the 53 changes of 10 kJ/mol or more. On 29, the kelvins at which a measured pressure is reached were off by 8%, 12%, 8% and 12%, in that order of methods, and the pressures by a mean 1.0, 1.6, 1.0 and 1.7 powers of ten. For the 16 metal-organics, hypothetical packings included, log10 of the calculated pressure over the measured one averaged +1.2, +1.9, +0.1 and +2.4, and 9 M(acac)3's entropies of sublimation were 12 to 20% too high, which r²SCAN+rVV10's high enthalpies offset. Hypothetical packings were off by 24% in 25 enthalpies and 15% in 6 temperatures, in rev-vdW-DF2. The worst temperature, ZrBr4's, was off by -44%."], "members": [{"member": "Al2(C2H6NO)2(Et)4 in P2_1/c, COD 4067685", "rev-vdW-DF2": 152.9, "r²SCAN-D4": 146.8, "r²SCAN+rVV10": 162.4, "PBE0-D4": 135.0}, {"member": "Ga2(C2H6NO)2(Et)4 in P2_1/c, hypothetical, packed as its analogue in COD 4067685", "note": "In the gas Ga–N is over 6% from the crystal's length, so the molecule's own bonding changes as it leaves.", "rev-vdW-DF2": 124.5, "r²SCAN-D4": 122.0, "r²SCAN+rVV10": 133.5, "PBE0-D4": 116.3}, {"member": "In2(C2H6NO)2(Et)4 in P2_1/c, hypothetical, packed as its analogue in COD 4067685", "rev-vdW-DF2": 126.1, "r²SCAN-D4": 119.8, "r²SCAN+rVV10": 133.2, "PBE0-D4": 117.3}], "agreement": {"margin": 2.0, "all methods": {"on_each_member's_sign": {"agree": 3, "disagree": 0}, "on_each_pair's_order": {"agree": 2, "disagree": 0, "too_close_to_tell": 1}}, "r²SCAN-D4 against rev-vdW-DF2": {"on_each_member's_sign": {"agree": 3, "disagree": 0}, "on_each_pair's_order": {"agree": 2, "disagree": 0, "too_close_to_tell": 1}, "mean_difference": -4.97, "mean_absolute_difference_as_percent_of_the_mean_size": 3.7, "mean_absolute_difference_in_changes_between_members_as_percent_of_their_mean_size": 13.4}, "r²SCAN+rVV10 against rev-vdW-DF2": {"on_each_member's_sign": {"agree": 3, "disagree": 0}, "on_each_pair's_order": {"agree": 2, "disagree": 0, "too_close_to_tell": 1}, "mean_difference": 8.53, "mean_absolute_difference_as_percent_of_the_mean_size": 6.3, "mean_absolute_difference_in_changes_between_members_as_percent_of_their_mean_size": 8.5}, "PBE0-D4 against rev-vdW-DF2": {"on_each_member's_sign": {"agree": 3, "disagree": 0}, "on_each_pair's_order": {"agree": 2, "disagree": 0, "too_close_to_tell": 1}, "mean_difference": -11.6, "mean_absolute_difference_as_percent_of_the_mean_size": 8.6, "mean_absolute_difference_in_changes_between_members_as_percent_of_their_mean_size": 34.2}}}, {"quantity": "the temperature at which the crystal's vapour pressure is 133 Pa, in K", "methods_and_checks": ["Plane-wave PAW DFT in VASP 6.6.1, at 520 eV, without spin–orbit coupling. rev-vdW-DF2 relaxed the crystal, with its cell and in its starting symmetry unless a mode at Γ proved clearly unstable, and the free molecule. r²SCAN-D4, r²SCAN+rVV10 and, in all but the dearest crystals, PBE0-D4 are single points on those structures. The compound is taken to stay this crystal and to evaporate whole: melting, other crystal forms, the loss of a ligand and decomposition weren't calculated, so a value doesn't show that it can be sublimed. Every method shares rev-vdW-DF2's harmonic vibrations. The crystal has no thermal expansion or disorder, which overstates the entropy of sublimation and the pressure. The gas is ideal, with one conformer and any mirror image. Above its melting point the real pressure is the liquid's, which is lower. In a check against measurements, rev-vdW-DF2 met our marks for enthalpies and temperatures, but missed our mark for changes between like compounds. They're mostly halides, carbonyls, cyclopentadienyls and β-diketonates, with no amide or alkoxide. Some vibrations, single points and gases' shapes were redone after its first scores. On 69 measured crystals the enthalpy's mean error was 13% in rev-vdW-DF2, 13% in r²SCAN-D4, 19% in r²SCAN+rVV10 and 11% in PBE0-D4, with biases of +8%, +3%, +17% and +3%. Part of that is the measurements', as two of one compound differ by 13% on average, in the 39 that have several. In rev-vdW-DF2 the change between 92 like pairs was off by 14 kJ/mol (81% of its mean size), with the right sign in 40 of the 53 changes of 10 kJ/mol or more. On 29, the kelvins at which a measured pressure is reached were off by 8%, 12%, 8% and 12%, in that order of methods, and the pressures by a mean 1.0, 1.6, 1.0 and 1.7 powers of ten. For the 16 metal-organics, hypothetical packings included, log10 of the calculated pressure over the measured one averaged +1.2, +1.9, +0.1 and +2.4, and 9 M(acac)3's entropies of sublimation were 12 to 20% too high, which r²SCAN+rVV10's high enthalpies offset. Hypothetical packings were off by 24% in 25 enthalpies and 15% in 6 temperatures, in rev-vdW-DF2. The worst temperature, ZrBr4's, was off by -44%."], "members": [{"member": "Al2(C2H6NO)2(Et)4 in P2_1/c, COD 4067685", "rev-vdW-DF2": 470.0, "r²SCAN-D4": 451.0, "r²SCAN+rVV10": 501.0, "PBE0-D4": 413.0}, {"member": "Ga2(C2H6NO)2(Et)4 in P2_1/c, hypothetical, packed as its analogue in COD 4067685", "note": "In the gas Ga–N is over 6% from the crystal's length, so the molecule's own bonding changes as it leaves.", "rev-vdW-DF2": 384.0, "r²SCAN-D4": 382.0, "r²SCAN+rVV10": 417.0, "PBE0-D4": 364.0}, {"member": "In2(C2H6NO)2(Et)4 in P2_1/c, hypothetical, packed as its analogue in COD 4067685", "rev-vdW-DF2": 408.0, "r²SCAN-D4": 387.0, "r²SCAN+rVV10": 432.0, "PBE0-D4": 379.0}], "agreement": {"margin": 5.0, "all methods": {"on_each_member's_sign": {"agree": 3, "disagree": 0}, "on_each_pair's_order": {"agree": 2, "disagree": 0, "too_close_to_tell": 1}}, "r²SCAN-D4 against rev-vdW-DF2": {"on_each_member's_sign": {"agree": 3, "disagree": 0}, "on_each_pair's_order": {"agree": 2, "disagree": 0, "too_close_to_tell": 1}, "mean_difference": -14.0, "mean_absolute_difference_as_percent_of_the_mean_size": 3.3, "mean_absolute_difference_in_changes_between_members_as_percent_of_their_mean_size": 22.1}, "r²SCAN+rVV10 against rev-vdW-DF2": {"on_each_member's_sign": {"agree": 3, "disagree": 0}, "on_each_pair's_order": {"agree": 3, "disagree": 0}, "mean_difference": 29.3, "mean_absolute_difference_as_percent_of_the_mean_size": 7.0, "mean_absolute_difference_in_changes_between_members_as_percent_of_their_mean_size": 10.5}, "PBE0-D4 against rev-vdW-DF2": {"on_each_member's_sign": {"agree": 3, "disagree": 0}, "on_each_pair's_order": {"agree": 3, "disagree": 0}, "mean_difference": -35.3, "mean_absolute_difference_as_percent_of_the_mean_size": 8.4, "mean_absolute_difference_in_changes_between_members_as_percent_of_their_mean_size": 43.0}}}]}